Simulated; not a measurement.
{"formula": "FeTa2O6", "space_group": "P4_2/mnm", "property": "electronic permittivity and Born charges", "method": {"name": "HSE06 perturbation theory, with the ions held, on the structure from r²SCAN+U (U = 2.5 eV on Fe), in its magnetic order and averaged over that order's domains", "program": "dft", "known_error": "In our tests of HSE06 on 15 magnetic insulators, beside four in which it gave no value or didn't finish, the electronic permittivity was typically 6% from the measured one, and no crystal's mean error was much over 10%, except in two compounds of Eu, whose values were 20 and 51% too high."}, "notes": ["The indices and the reflectance, at normal incidence, hold well below the gap and above the vibrations, and the polarisability is by Clausius and Mossotti's relation. A single permittivity is a mean over directions, and the single index and the reflectance follow from the mean electronic permittivity. The principal indices are listed lowest first, and the birefringence is their spread.", "Tensors have x along a and y in the plane of a and b, and a Born tensor is that of the atom at its site's listed position, with a row for each direction of the field. An element's sites are numbered in the structure's order.", "The structure's stability wasn't tested in HSE06.", "The values leave out spin–orbit coupling.", "The remaining notes are on the crystal's structure and ground state.", "In our tests on oxides, the gap in r²SCAN with a U missed measured ones by 0.5 eV on average, and was about as often too wide as too narrow.", "r²SCAN+U can choose the wrong magnetic order, or give one to a crystal that really has none."], "caution": "Some of these results are doubtful; see the notes after them.", "values": {"electronic_permittivity": 4.86, "refractive_index": 2.21, "principal_refractive_indices": [2.173, 2.173, 2.269], "birefringence": 0.096, "reflectance_below_the_gap": 0.141, "electronic_polarisability_Å3_per_formula_unit": 14.1, "electronic_permittivity_tensor": [[4.72, 0, 0], [0, 4.72, 0], [0, 0, 5.15]], "born_charges_e": [{"site": "Fe", "mean": 2.36, "tensor": [[2.53, 0.59, 0], [0.59, 2.53, 0], [0, 0, 2.01]]}, {"site": "Ta", "mean": 7.29, "tensor": [[7.05, 0.83, 0], [0.83, 7.05, 0], [0, 0, 7.77]]}, {"site": "O1", "mean": -2.7, "tensor": [[-2.1, -0.86, 0], [-0.86, -2.1, 0], [0, 0, -3.91]]}, {"site": "O2", "mean": -2.88, "tensor": [[-3.11, -1.77, 0.8], [-1.77, -3.11, 0.8], [0.55, 0.55, -2.43]]}]}, "measured": ["Measured: refractive index 2.27 (tapiolite, at 671 nm)."], "structure": {"cell": {"a": 4.77, "c": 9.203}, "sites": [["Fe", "2a", 0, 0, 0], ["Ta", "4e", 0, 0, 0.3307], ["O", "4f", 0.3116, 0.3116, 0], ["O", "8j", 0.2932, 0.2932, 0.32]], "relaxed_in": "r²SCAN+U (U = 2.5 eV on Fe)", "starting_structure": "a measured one from the Crystallography Open Database"}, "ground_state": {"method": "r²SCAN+U", "program": "dft", "energy_above_hull_meV_per_atom": 0, "magnetic_order": "antiferromagnetic"}, "notes_on_the_results": {"notes": ["The field's k-mesh was a little too coarse. So HSE06's response is corrected by half of the change that PBEsol+U shows from that mesh to a converged one, since HSE06's electronic permittivity changed by about that share in our tests. Uncorrected, the mean electronic permittivity is 4.81."]}, "run_times": {"this_property": ["HSE06 single point (36 atoms, 12 k-points, spin-polarised): 7.5 min on 16 vCPUs (AMD EPYC).", "HSE06 DFPT permittivity and Born charges with their ground state (36 atoms, 12 k-points, spin-polarised): 51 min on 32 vCPUs (Intel Xeon).", "PBEsol+U single point, 2 runs (36 atoms, 24 k-points, spin-polarised): 78 to 84 s each on 4 vCPUs (Intel Xeon).", "PBEsol+U single point (36 atoms, 90 k-points, spin-polarised): 20 s on 16 vCPUs (AMD EPYC).", "PBEsol+U search for the lowest filling of the orbitals (36 atoms, 12 k-points, spin-polarised, light settings): 3.4 min on 4 vCPUs (Intel Xeon).", "PBEsol+U single point with band energies, 2 runs (36 atoms, 90 k-points, spin-polarised): 86 s (bands at 29 k-points) and 2.4 min (bands at 56 k-points) on 16 vCPUs.", "PBEsol+U DFPT permittivity and Born charges with their ground state, 2 runs (36 atoms, spin-polarised): 6.1 min (12 k-points) and 16 min (32 k-points, 32-point k-mesh for the field's response in a reduced basis) on 16 vCPUs (Intel Xeon).", "Together these used 36 vCPU-hours."]}}